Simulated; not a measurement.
{"title": "The residual resistivity of FeSi2 (α phase) with vacancies on sites of Fe, 6.2 for each 100 of all its sites, which is 19% of its Fe sites", "composition, at.%": {"Fe": 28.9, "Si": 71.1}, "the perfect crystal": "FeSi2 (α phase), P4/mmm (123)", "series": ["The residual resistivity of FeSi2 (α phase) with vacancies on sites of Fe", "The residual resistivity of FeSi2 (α phase) with defects, about 6 for each 100 of all the crystal's sites", "The residual resistivity of silicides with vacancies on sites of the other element, about 6 for each 100 of all the crystal's sites"], "method": "The Kubo–Greenwood formula, summed by our own script on the levels and velocities of plane-wave PAW DFT in VASP 6.6.1, in r²SCAN, PBEsol and LDA, all on structures that PBEsol relaxed at 400 eV on 2×2×2 k-points. Each method has one self-consistent run on each cell, on 8 other inequivalent k-points, at 400 eV, with a Gaussian smearing of 0.1 eV and the PBE PAW datasets Si and Fe. These cells have no spin, since PBEsol, begun with parallel moments, had kept none over 0.15 μB by the end of its relaxation, though its iterations can lose weak ones. The perfect crystal was run without spin, though r²SCAN gives it moments in some of our other runs. A periodic cell conducts perfectly by itself, so each one's conductivity, as a mean over directions, was summed with an added scattering rate η of 0.1 to 0.5 eV (a Lorentzian's half width), and fitted to 1/(ρ + aη) + cη. The result is the cells' mean ρ, and the extrapolation is our own. The atoms are at rest, so it leaves out phonons, as well as grain boundaries, surfaces, spin–orbit coupling and localisation beyond the cell.", "structures found by": "Three supercells of different shapes each had 64 Fe and 128 Si sites. In each, 12 random Fe atoms were taken out. Each cell was shaken and relaxed on the learned potential PET-MAD, and PBEsol then relaxed its atoms and its cell. The disorder is frozen in, and wasn't annealed. We didn't calculate whether the crystal would hold so much, or would hold it in this form, so a real film may instead have other defects, clusters or a second phase.", "our tests": "We compared about 680 of our results with about 3 defects for each 100 sites, in PBEsol, with the dilute limit by another method and program, which they needn't match exactly. In hosts with ample carriers, about 530 defects with no spin gave a median of 0.99 times that limit, with four fifths between 0.78 and 1.22 times, and all between 0.3 and 2.5. Another 70 weak scatterers, whose limit is under 5 µΩ·cm, gave 0.8 to 2.3 times, and 34 that were run with spin 0.2 to 1.9. In semimetals and other hosts with few carriers, 46 gave 0.1 to 3.3 times. That leaves out the cases that we call unresolved and ten whose guests lay in another place, and no larger amount was compared. The functionals share these errors, so their spread is no bound on them.", "lab check": "This method narrowly passed its lab check on crystals. r²SCAN (or PBEsol, for three with moments) was off by a factor of 1.32 on average, where our limit for passing is 1.35, against the measured residual resistivities of 21 crystals with 2 to 26% of vacancies or solutes. It gave 0.6 to 1.3 times the measured value, but 3.5 times for one nitride whose perfect crystal is unstable. It put in the right order all ten pairs that differ only in amount, and whose measured values differ by over 20%. None had interstitials or exchanged atoms, and none was of NiAl, TiN, Ru, Mo, Rh or Ir.", "doubts": ["The perfect crystal should give zero, but gives 22 µΩ·cm in r²SCAN, 33 µΩ·cm in PBEsol and 38 µΩ·cm in LDA, as the fit can take low transitions between a crystal's own bands for scattering. This value may be too high by about as much.", "These cells have no spin, though r²SCAN gives their host or guest moments in some of our other runs. So r²SCAN's value may not be for its own lowest state.", "Some of these results are doubtful; see the notes after them."], "the methods' range, as % of their mean": 13, "each element's rough share of the states at the Fermi level within the atoms' spheres, in r²SCAN, %": {"Fe": 85, "Si": 15}, "the first cell": {"vectors, Å": [[-2.652, 7.944, -10.203], [2.661, -7.94, -10.201], [-13.289, -2.649, 0.006]], "atoms, Å": [["Si", -11.96, 1.31, -11.58], ["Si", -11.96, 1.27, -13.92], ["Si", -12.02, 1.31, -6.44], ["Si", -11.96, 1.35, -8.79], ["Si", -9.23, -6.55, -11.57], ["Si", -9.36, -6.62, -13.93], ["Si", -9.3, -3.84, -16.66], ["Si", -11.96, 4.09, -8.85], ["Si", -9.3, -1.45, -16.67], ["Si", -9.3, -1.43, -19.05], ["Si", -9.32, -6.68, -6.5], ["Si", -9.23, -6.58, -8.85], ["Si", -9.24, -4.04, -11.57], ["Si", -9.3, -3.84, -13.94], ["Si", -9.32, -3.98, -6.5], ["Si", -9.23, -4.04, -8.85], ["Si", -11.95, 4.09, -11.54], ["Si", -9.31, -3.99, -3.7], ["Si", -9.3, -1.31, -11.61], ["Si", -9.3, -1.45, -13.96], ["Si", -9.32, -1.32, -6.48], ["Si", -9.3, -1.34, -8.8], ["Si", -9.3, -1.45, -1.34], ["Si", -9.31, -1.31, -3.69], ["Si", -9.31, 1.32, -11.59], ["Si", -9.3, 1.27, -13.93], ["Si", -9.32, 1.37, -6.47], ["Si", -9.31, 1.35, -8.8], ["Si", -6.7, -6.54, -11.55], ["Si", -6.65, -6.58, -13.9], ["Si", -6.64, -3.84, -16.65], ["Si", -9.35, 4.01, -8.82], ["Si", -6.62, -1.45, -16.65], ["Si", -6.7, -1.35, -19.03], ["Si", -6.64, -6.68, -6.5], ["Si", -6.7, -6.57, -8.85], ["Si", -6.69, -4.03, -11.57], ["Si", -6.63, -3.84, -13.94], ["Si", -6.64, -3.99, -6.51], ["Si", -6.69, -4.02, -8.85], ["Si", -9.35, 4.02, -11.56], ["Si", -6.65, -4.0, -3.7], ["Si", -6.63, -1.32, -11.61], ["Si", -6.62, -1.46, -13.96], ["Si", -6.64, -1.32, -6.49], ["Si", -6.62, -1.33, -8.82], ["Si", -6.71, -1.37, -1.35], ["Si", -6.64, -1.32, -3.69], ["Si", -6.63, 1.31, -11.59], ["Si", -6.64, 1.29, -13.92], ["Si", -6.65, 1.36, -6.48], ["Si", -6.62, 1.32, -8.81], ["Si", -4.0, -6.63, -11.59], ["Si", -6.65, 1.35, -3.71], ["Si", -4.03, -3.88, -16.65], ["Si", -6.64, 3.97, -8.79], ["Si", -3.94, -3.92, -11.57], ["Si", -4.03, -3.88, -13.93], ["Si", -3.98, -1.32, -16.61], ["Si", -3.98, -1.32, -18.97], ["Si", -6.64, 1.29, -16.69], ["Si", -4.0, -6.63, -8.81], ["Si", -3.98, -3.99, -6.5], ["Si", -3.93, -3.92, -8.85], ["Si", -6.64, 3.96, -11.59], ["Si", -6.62, 3.95, -13.92], ["Si", -3.87, -1.34, -11.57], ["Si", -4.0, -1.33, -13.96], ["Si", -3.98, -1.32, -6.51], ["Si", -3.86, -1.33, -8.87], ["Si", -3.99, -1.32, -1.39], ["Si", -3.96, -1.31, -3.72], ["Si", -3.93, 1.28, -11.58], ["Si", -3.95, 1.25, -13.93], ["Si", -3.98, 1.34, -6.5], ["Si", -3.93, 1.27, -8.84], ["Si", -1.33, -6.62, -11.59], ["Si", -3.97, 1.34, -3.72], ["Si", -3.98, 3.96, -11.61], ["Si", -3.9, 4.02, -13.96], ["Si", -3.97, 4.01, -6.48], ["Si", -3.97, 3.98, -8.81], ["Si", -1.38, -3.9, -11.55], ["Si", -1.3, -3.93, -13.9], ["Si", -1.32, -1.2, -16.63], ["Si", -1.31, -1.32, -18.99], ["Si", -3.93, 1.24, -16.65], ["Si", -1.33, -6.61, -8.79], ["Si", -1.25, -3.94, -6.46], ["Si", -1.37, -3.93, -8.82], ["Si", -1.46, -1.34, -11.54], ["Si", -1.31, -1.21, -13.93], ["Si", -1.26, -1.39, -6.47], ["Si", -1.45, -1.32, -8.84], ["Si", -1.33, -1.31, -1.41], ["Si", -1.26, -1.39, -3.76], ["Si", -1.36, 1.28, -11.57], ["Si", -1.32, 1.19, -13.94], ["Si", -1.26, 1.4, -6.47], ["Si", -1.37, 1.28, -8.82], ["Si", 1.33, -6.6, -11.61], ["Si", -1.26, 1.41, -3.75], ["Si", -14.59, 1.32, -11.6], ["Si", -1.37, 4.0, -13.95], ["Si", -14.55, 1.32, -6.44], ["Si", -14.61, 1.35, -8.8], ["Si", 1.32, -3.94, -11.6], ["Si", -11.89, -6.63, -13.94], ["Si", -11.96, -3.84, -16.66], ["Si", -14.56, 4.01, -8.83], ["Si", -1.32, 1.19, -16.64], ["Si", 1.35, -6.59, -8.8], ["Si", 1.27, -3.95, -6.45], ["Si", -11.95, -6.62, -8.79], ["Si", -11.97, -3.99, -11.59], ["Si", -11.96, -3.84, -13.95], ["Si", -12.03, -4.05, -6.44], ["Si", -11.96, -3.97, -8.79], ["Si", -14.56, 4.02, -11.58], ["Si", -12.01, -4.04, -3.73], ["Si", -11.97, -1.33, -11.59], ["Si", -11.97, -1.45, -13.95], ["Si", -12.02, -1.25, -6.44], ["Si", -11.96, -1.35, -8.79], ["Si", -11.92, -1.36, -1.37], ["Si", -12.02, -1.24, -3.73], ["Si", -11.97, -1.44, -16.66], ["Si", -11.91, -1.34, -19.03], ["Fe", -13.29, -0.06, -15.29], ["Fe", -13.29, -0.02, -10.17], ["Fe", -13.27, 2.67, -10.21], ["Fe", -10.6, -7.94, -10.22], ["Fe", -10.62, -5.19, -15.29], ["Fe", -10.63, -5.3, -10.17], ["Fe", -10.62, -5.31, -5.11], ["Fe", -10.61, -2.66, -10.22], ["Fe", -10.66, -2.64, -5.08], ["Fe", -10.63, -0.07, -15.31], ["Fe", -10.63, 0.0, -10.17], ["Fe", -10.62, 0.03, -5.08], ["Fe", -10.64, 2.67, -10.22], ["Fe", -7.96, -7.98, -10.22], ["Fe", -7.99, -5.23, -15.3], ["Fe", -7.96, -5.32, -5.1], ["Fe", -7.97, -2.63, -10.2], ["Fe", -7.98, -2.66, -5.1], ["Fe", -7.98, -0.08, -15.3], ["Fe", -7.97, 0.02, -10.18], ["Fe", -7.96, 0.0, -5.1], ["Fe", -7.98, 2.66, -10.2], ["Fe", -5.33, -5.25, -15.29], ["Fe", -7.97, 5.29, -10.21], ["Fe", -5.34, -7.95, -10.21], ["Fe", -5.28, -5.28, -10.19], ["Fe", -7.96, 2.62, -15.31], ["Fe", -5.3, -2.65, -10.2], ["Fe", -5.33, -2.65, -5.08], ["Fe", -5.34, -0.02, -15.29], ["Fe", -5.27, -0.01, -10.21], ["Fe", -5.3, 0.02, -5.11], ["Fe", -5.28, 2.64, -15.33], ["Fe", -5.3, 2.64, -10.19], ["Fe", -5.34, 2.68, -5.08], ["Fe", -5.3, 5.3, -10.2], ["Fe", -2.67, -7.97, -10.19], ["Fe", -2.65, -5.3, -10.21], ["Fe", -2.61, -2.61, -15.3], ["Fe", -2.67, -2.65, -5.11], ["Fe", -2.62, 0.01, -5.11], ["Fe", -2.63, 2.58, -15.28], ["Fe", -2.65, 2.66, -10.2], ["Fe", -2.66, 2.66, -5.13], ["Fe", -2.64, 5.32, -10.23], ["Fe", 0.0, -7.93, -10.19], ["Fe", 0.0, -5.28, -10.2], ["Fe", 0.04, -2.6, -15.29], ["Fe", -0.04, -2.63, -10.17], ["Fe", -0.02, -0.01, -10.19], ["Fe", -13.28, -2.64, -5.09], ["Fe", 0.0, 0.01, -0.01]]}, "notes_on_the_results": {"doubts": ["The perfect crystal has few or slow carriers, which so few k-points sample poorly, so with few or weak defects the value may be off severalfold."]}, "run_times": ["relaxations with the learned potential PET-MAD, and not DFT, 4 runs (180 to 192 atoms): 23 to 53 s each on 4 vCPUs (AMD EPYC, Intel Xeon).", "PBEsol test for moments, in VASP, 4 runs (180 to 192 atoms): 779 to 1,466 s each on 32 vCPUs (AMD EPYC, Intel Xeon).", "PBEsol relaxation, in VASP, 4 runs (180 to 192 atoms): 864 to 1,438 s each on 32 vCPUs (AMD EPYC, Intel Xeon).", "r²SCAN single point with optical matrix elements, in VASP, 6 runs (180 to 192 atoms): 1,501 to 2,816 s each on 32 vCPUs (AMD EPYC, Intel Xeon).", "PBEsol single point with optical matrix elements, in VASP, 6 runs (180 to 192 atoms): 963 to 2,789 s each on 32 vCPUs (AMD EPYC, Intel Xeon).", "LDA single point with optical matrix elements, in VASP, 6 runs (180 to 192 atoms): 858 to 1,782 s each on 32 vCPUs (AMD EPYC, Intel Xeon)."]}